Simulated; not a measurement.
{"formula": "Ba2PtSe", "space_group": "R-3m", "property": "orbital make-up of the electronic states", "method": {"name": "r²SCAN+rVV10, with Löwdin's projections of the states", "program": "our DFT code", "known_error": "In our tests on 61 crystals, our DFT code and VASP agreed within 0.05 eV on a centre and 1 point on a share nine times in ten, but another choice of orbitals often changes a share by 10 to 60% of itself, and typically moves a centre by 0.1 eV, or by 0.3 for an early metal's d and 0.7 for a metal's p."}, "notes": ["Our DFT code projects the states on free atoms' orbitals, made orthogonal by Löwdin's method, and our own script averages over energy, so counts and shares are approximate.", "A shell's centre is the mean energy of the middle 80% of its filled states, over all its element's atoms, and its marks are the means around their 10% and 90% points. Its count includes its share of the bonds, so a formally empty shell has one too.", "Energies are from the valence-band top, and states are counted down to −12 eV, or −17 for Ba 5p and Se 4p. A shell may have gaps between its marks, so its centre is a mean and needn't be a level. Weight in a distant band can pull a mark far out, and the centre too.", "The shares of the highest filled and the lowest empty state are means over any states that are degenerate with them. Those within 0.3 eV can differ, since a flatter band nearby can outweigh that state.", "The rest of the states lies in shells that aren't named, such as most elements' outer s, or in no orbital, as between the atoms. Most metals' empty p shells aren't projected on, so their neighbours' counts and shares take in part of that weight.", "The empty d shell of Ba is projected on for the shares, and not for the counts.", "The d shell of Ba is wide enough to take in part of the neighbours' states, so its weight in the filled states can be too high.", "These states are calculated without spin–orbit coupling, which would split Ba 5p, Pt 5d and Se 4p.", "The remaining notes are on the crystal's structure and ground state.", "The gap in r²SCAN+rVV10 is typically 20 to 30% too narrow, by our tests.", "With spin–orbit coupling a gap in r²SCAN+rVV10 is usually too narrow, so it needn't be nearer the real one than the gap without."], "values": {"filled_shells": {"Ba 5p": {"electrons_per_atom": 6.0, "centre_eV": -11.93, "lower_mark_eV": -12.4, "upper_mark_eV": -11.3}, "Pt 5d": {"electrons_per_atom": 9.7, "centre_eV": -0.7, "lower_mark_eV": -1.1, "upper_mark_eV": -0.4}, "Se 4p": {"electrons_per_atom": 5.4, "centre_eV": -0.99, "lower_mark_eV": -1.7, "upper_mark_eV": -0.3}}, "shares_within_0.3_eV_of_the_valence_band_top_percent": {"Se 4p": 42, "Pt 5d": 33, "Ba 5d": 5, "the rest": 20}, "shares_within_0.3_eV_of_the_conduction_band_bottom_percent": {"Ba 5d": 68, "Se 4p": 3, "Pt 5d": 1, "the rest": 28}, "shares_of_the_highest_filled_state_percent": {"Se 4p": 52, "Pt 5d": 13, "Ba 5d": 1, "the rest": 34}, "shares_of_the_lowest_empty_state_percent": {"Ba 5d": 71, "the rest": 29}}, "structure": {"cell": {"a": 4.576, "c": 22.528}, "sites": [["Ba", "6c", 0, 0, 0.2526], ["Pt", "3a", 0, 0, 0], ["Se", "3b", 0, 0, 0.5]], "relaxed_in": "r²SCAN+rVV10", "starting_structure": "a calculated one from the Alexandria database"}, "ground_state": {"method": "r²SCAN+rVV10", "program": "our DFT code", "energy_above_hull_meV_per_atom": 98, "magnetic_order": "none"}, "notes_on_the_results": {"notes": ["The highest energy at which Ba 5p holds most of the states is −11.73 eV, and the next band begins 1.15 eV above that."]}, "run_times": {"this_property": ["Our DFT code, r²SCAN+rVV10 single point with density of states, 2 runs (4 atoms, 7×7×7 k-mesh, 14×14×14 k-mesh for the density of states): 12 to 14 s each on 16 vCPUs (AMD EPYC).", "Of these, the runs added for the analysis of the shells (methods run: r²SCAN+rVV10) used 3.7 vCPU-minutes.", "Of these, the runs added for the analysis of the band edges (methods run: r²SCAN+rVV10) used 3.2 vCPU-minutes.", "A calculation may also rest on runs that weren't added for it."]}}